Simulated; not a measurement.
{"formula": "Ba3HfV2O9", "space_group": "C2", "property": "orbital make-up of the electronic states", "method": {"name": "r²SCAN+U (U = 1 eV on V), with Löwdin's projections of the states", "program": "our DFT code", "known_error": "In our tests on eleven compounds of Cr to Ni, VASP's U, which acts on other orbitals than our DFT code's, gave the d states 1 to 9 points more of the valence edge, in one made the lowest empty state another band's, and moved the d states' centre up by up to 0.4 eV and the anion's p down by up to 0.6 in the five where those were compared, while another choice of orbitals often changes a share by 10 to 60% of itself."}, "notes": ["Our DFT code projects the states on free atoms' orbitals, made orthogonal by Löwdin's method, and our own script averages over energy, so counts and shares are approximate.", "A shell's centre is the mean energy of the middle 80% of its filled states, over all its element's atoms, and its marks are the means around their 10% and 90% points. Its count includes its share of the bonds, so a formally empty shell has one too.", "What a shell has below the lowest energy that is counted, as in the 2s bands of N, O and F, is left out, so its count can be short.", "Energies are from the valence-band top, and states are counted down to −12 eV, or −17 for Ba 5p. A shell may have gaps between its marks, so its centre is a mean and needn't be a level. Weight in a distant band can pull a mark far out, and the centre too.", "The U lowers the filled states of the shell that it acts on and raises the empty ones, so these figures depend on its size.", "The shares of the highest filled and the lowest empty state are means over any states that are degenerate with them. Those within 0.3 eV can differ, since a flatter band nearby can outweigh that state.", "The rest of the states lies in shells that aren't named, such as most elements' outer s, or in no orbital, as between the atoms. Most metals' empty p shells aren't projected on, so their neighbours' counts and shares take in part of that weight.", "The empty d shell of Ba is projected on for the shares, and not for the counts.", "The d shell of Ba is wide enough to take in part of the neighbours' states, so its weight in the filled states can be too high.", "These states are calculated without spin–orbit coupling, which would split Ba 5p and Hf 5d.", "The remaining notes are on the crystal's structure and ground state.", "r²SCAN+U can choose the wrong magnetic order, or give one to a crystal that really has none.", "A U can give moments to a compound with one d electron that really has none, as it does the metal SrVO₃, and VO₂, whose ions really pair.", "With a U, an order of the d orbitals can distort a crystal far more than it really does."], "caution": "The crystal's structure or ground state is in some doubt; see the notes after the results.", "values": {"filled_shells": {"Ba 5p": {"electrons_per_atom": 5.9, "centre_eV": -11.31, "lower_mark_eV": -11.7, "upper_mark_eV": -9.6}, "Hf 5d": {"electrons_per_atom": 1.9, "centre_eV": -4.06, "lower_mark_eV": -7.0, "upper_mark_eV": -2.4}, "V 3d": {"electrons_per_atom": 3.0, "centre_eV": -3.39, "lower_mark_eV": -5.2, "upper_mark_eV": -0.1}, "O 2p": {"electrons_per_atom": 5.1, "centre_eV": -3.15, "lower_mark_eV": -5.1, "upper_mark_eV": -1.6}}, "shares_within_0.3_eV_of_the_valence_band_top_percent": {"V 3d": 62, "O 2p": 32, "Ba 5d": 2, "Hf 5d": 2, "the rest": 2}, "shares_within_0.3_eV_of_the_conduction_band_bottom_percent": {"V 3d": 74, "O 2p": 17, "Hf 5d": 5, "Ba 5d": 2, "the rest": 2}, "shares_of_the_highest_filled_state_percent": {"V 3d": 57, "O 2p": 38, "Ba 5d": 2, "Hf 5d": 1, "the rest": 2}, "shares_of_the_lowest_empty_state_percent": {"V 3d": 74, "O 2p": 14, "Hf 5d": 7, "Ba 5d": 3, "the rest": 1}}, "structure": {"cell": {"a": 9.93, "b": 5.694, "c": 7.002, "beta": 90.55}, "sites": [["Ba", "2a", 0, 0, 0], ["Ba", "4c", 0.1668, 0.4994, 0.328], ["Hf", "2b", 0, 0.998, 0.5], ["V", "4c", 0.1633, 0.49, 0.8342], ["O", "2a", 0, 0.5068, 0], ["O", "4c", 0.0836, 0.2579, 0.6727], ["O", "4c", 0.0883, 0.7419, 0.6778], ["O", "4c", 0.171, 0.9999, 0.3314], ["O", "4c", 0.2457, 0.2853, 0.9914]], "relaxed_in": "r²SCAN+U (U = 1 eV on V)", "starting_structure": "a calculated one from the Alexandria database"}, "ground_state": {"method": "r²SCAN+U", "program": "our DFT code", "energy_above_hull_meV_per_atom": 50, "magnetic_order": "antiferromagnetic"}, "notes_on_the_results": {"notes": ["The highest energy at which Ba 5p holds most of the states is −10.95 eV, and the next band begins 5.00 eV above that.", "The remaining notes are on the crystal's structure and ground state.", "The crystal's relaxation began in space group P-3m1 with 15 atoms in the primitive cell, and didn't keep that symmetry.", "The lowest calculated mixture of competing phases rests on the fitted energy of V, with which that metal's compounds are usually off by 0.1 eV for each of its atoms, and seldom by over 0.3. Alloys and other metal-rich compounds of V are left out in r²SCAN+U, and one of them might lower the mixture.", "The electrons with a U may settle in several states, and this is the lowest that a search found in this cell."]}, "run_times": {"this_property": ["Our DFT code, r²SCAN+U single point with density of states, 2 runs (30 atoms, 5×5×5 k-mesh, 11×11×11 k-mesh for the density of states, spin-polarised): 11 to 13 min each on 16 vCPUs (AMD EPYC).", "Of these, the runs added for the analysis of the shells (methods run: r²SCAN+U) used 3.6 vCPU-hours.", "Of these, the runs added for the analysis of the band edges (methods run: r²SCAN+U) used 3.0 vCPU-hours.", "A calculation may also rest on runs that weren't added for it."]}}